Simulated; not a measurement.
{"formula": "K2AuSb", "space_group": "Cmcm", "property": "effective masses", "method": {"name": "r²SCAN+rVV10 without spin–orbit coupling or phonons, as the bare bands' conductivity masses, averaged over each edge's carriers at 300 K", "program": "The DFT code and BoltzTraP2 26.3.1", "known_error": "In our tests against HSE06 with spin–orbit coupling, r²SCAN's mean masses were 8% off for the electrons of 12 semiconductors and 13% off for the holes of nine, which were mostly too light."}, "notes": ["A carrier's mass is the harmonic mean over directions.", "The distance to the next band is the least at one k-point, among the states within 0.1 eV of the edge.", "Spin–orbit coupling on its heavy atoms can change the masses markedly.", "Coordinates of k are in the reciprocal axes of the conventional cell.", "The remaining notes are on the crystal's structure and ground state.", "Without spin–orbit coupling, a narrow gap in r²SCAN+rVV10 of a compound of Sb, Te, Hg or Tl can be too wide as well as too narrow."], "structure": {"cell": {"a": 10.383, "b": 7.841, "c": 6.458}, "sites": [["K", "8g", 0.1701, 0.3329, 0.25], ["Au", "4a", 0, 0, 0], ["Sb", "4c", 0, 0.7308, 0.25]], "relaxed_in": "r²SCAN+rVV10", "starting_structure": "a calculated one from the Materials Project"}, "values": {"electron_mass_mₑ": 0.35, "electron_masses_by_direction_mₑ": {"along c": 0.17, "along a": 0.67, "along b": 0.77}, "electron_density_of_states_mass_mₑ": 0.43, "effective_density_of_conduction_states_at_300_K_per_cm3": 7e+18, "conduction_bottom_at": "Γ", "distance_to_the_next_conduction_band_eV": 0.4, "hole_mass_mₑ": 1.6, "hole_masses_by_direction_mₑ": {"along c": 1.3, "along b": 1.6, "along a": 2.3}, "hole_density_of_states_mass_mₑ": 1.5, "effective_density_of_valence_states_at_300_K_per_cm3": 4.8e+19, "valence_top_at": "zone-boundary point k = (1, 0, 0)", "distance_to_the_next_valence_band_eV": 0.55}, "ground_state": {"method": "r²SCAN+rVV10", "program": "dft", "energy_above_hull_meV_per_atom": 0, "magnetic_order": "none"}, "run_times": {"this_property": ["r²SCAN+rVV10 single point with band energies (8 atoms, 36 k-points, bands at 42 k-points): 20 s on 4 vCPUs (Intel Xeon).", "r²SCAN+rVV10 single point with band energies, 5 runs (8 atoms, 36 k-points): from 10 s (bands at 248 k-points) to 13 s (bands at 320 k-points) on 16 vCPUs (AMD EPYC), summing to 57 s.", "BoltzTraP2, band interpolation and Boltzmann transport (8 atoms, 4 bands, 752 irreducible k-points): 21 s on 4 vCPUs (Intel Xeon).", "Together these used 18 vCPU-minutes."]}}